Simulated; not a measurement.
{"formula": "CeB6", "space_group": "Pm-3m", "property": "sound speeds, the Debye temperature, and rough estimates of the thermal conductivity", "method": {"name": "Christoffel's equation for sound, starting from the crystal as relaxed in SCAN", "program": "VASP 6.6.1", "in_general": "The elastic constants, from strained cells in the ground state's own method, give the speeds and the Debye temperature. Cahill's model gives the conductivity of a glass, and Slack's formula a rough one for the crystal, with no scattering calculated and the anharmonicity guessed from Poisson's ratio. In our test on 51 measured crystals, with r²SCAN's elastic constants, Slack's was typically off by a factor of 2.6, either way. The ground state's own program gives the stresses. Our own scripts fit the elastic constants to them, and apply the published formulas."}, "caution": "Some of these results are doubtful; see the notes after them.", "structure": {"cell": {"a": 4.119}, "sites": [["Ce", "1a", 0, 0, 0], ["B", "6f", 0.1992, 0.5, 0.5]], "relaxed_in": "SCAN", "starting_structure": "a measured one from the Crystallography Open Database"}, "values": {"longitudinal_sound_speed_of_a_polycrystal_in_km/s": null, "shear_sound_speed_of_a_polycrystal_in_km/s": null, "Debye_mean_of_the_sound_speeds_in_km/s": null, "highest_sound_speed_in_any_direction_in_km/s": null, "lowest_sound_speed_in_any_direction_in_km/s": null, "acoustic_impedance_of_a_polycrystal_in_MRayl": null, "Debye_temperature_from_the_elastic_constants_in_K": null, "least_lattice_thermal_conductivity_at_300_K_by_Cahill's_model_in_W/(m_K)": null, "lattice_thermal_conductivity_at_300_K_by_Slack's_formula_in_W/(m_K)": null}, "notes_on_the_results": {"notes": ["Sound, from the elastic constants by VASP's SCAN: not settled. A strained cell lies 0.4 meV per atom lower than it would if its stress were linear in the strain, so the stresses give no reliable elastic constants. That can happen where a strain lets an open shell's orbitals or spins settle into another state, or where the crystal is near an instability."]}, "run_times": {"this_calculation": ["The learned potential PET-OMat, finite-difference Hessian to precondition DFT's relaxation, 5 runs (14 atoms): 14 to 15 s each on 4 vCPUs (AMD EPYC), summing to 72 s.", "VASP, SCAN relaxation in a fixed cell for the elastic constants, 4 runs (14 atoms, 1,400 k-points, spin-polarised): from 32 min (3 steps) to 60 min (5 steps) on 32 vCPUs, summing to 2.9 h.", "VASP, SCAN relaxation in a fixed cell for the elastic constants (14 atoms, 1,400 k-points, spin-polarised, 2 steps): 12 min on 16 vCPUs (Intel Xeon).", "Together these used 95 vCPU-hours."]}}